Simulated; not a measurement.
{"formula": "Hf2ZrAl", "space_group": "P4/mmm", "property": "plasma frequency and Fermi velocity", "method": {"name": "r²SCAN", "program": "The DFT code and BoltzTraP2 26.3.1", "known_error": "In our tests on 28 metals, its plasma frequencies missed the measured ones by 13% in the median and were mostly too high, most of all in the magnets Fe and FeSn, at 1.7 and 2.6 times the measured."}, "notes": ["BoltzTraP2 interpolated the bands from 576 irreducible k-points. The sums over the Fermi surface are at 300 K, without spin–orbit coupling. The plasma frequency is Drude's, unscreened. All electrons are taken to have one mean free path λ, which isn't calculated. Correlations that make electrons heavier are left out."], "values": {"plasma_frequency_eV": 3.66, "rms_fermi_velocity_1e5_m_per_s": 3.74, "resistivity_times_mean_free_path_1e-16_ohm_m2": 14.2, "lowest_plasma_frequency_eV": 3.58, "highest_plasma_frequency_eV": 3.83, "resistivity_times_mean_free_path_along_best_axis_1e-16_ohm_m2": 13.0, "resistivity_times_mean_free_path_along_worst_axis_1e-16_ohm_m2": 14.9}, "structure": {"cell": {"a": 4.339, "c": 4.342}, "sites": [["Hf", "2e", 0, 0.5, 0.5], ["Zr", "1a", 0, 0, 0], ["Al", "1c", 0.5, 0.5, 0]], "relaxed_in": "r²SCAN", "starting_structure": "a calculated one from the Alexandria database"}, "ground_state": {"method": "r²SCAN", "program": "dft", "energy_above_hull_meV_per_atom": 31, "magnetic_order": "none"}, "notes_on_the_results": {"notes": ["The plasma frequency is 3.58 eV in the ab plane and 3.83 along c, with a root mean square of 3.66. On their own k-mesh, these sums have 0.75 states per eV and atom at the Fermi level.", "The resistivity times λ is 14.9 × 10⁻¹⁶ Ω m² in the ab plane and 13.0 along c, with a harmonic mean of 14.2."]}, "run_times": {"this_property": ["r²SCAN single point with band energies, 5 runs (4 atoms, 588 k-points): from 9 s (bands at 100 k-points) to 15 s (bands at 576 k-points) on 4 vCPUs (AMD EPYC), summing to 58 s.", "BoltzTraP2, band interpolation and Boltzmann transport, 3 runs (4 atoms, 4 bands): from 4 s (100 irreducible k-points) to 6 s (576 irreducible k-points) on 4 vCPUs (AMD EPYC), summing to 15 s.", "Together these used 4.9 vCPU-minutes."]}}